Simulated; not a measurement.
{"formula": "PtSe2", "space_group": "P-3m1", "property": "the optical frequencies, with the atoms that move in each", "method": {"name": "lattice dynamics at Γ, starting from the crystal as relaxed in r²SCAN+rVV10", "program": "our DFT code", "run_in": "r²SCAN+rVV10", "as_run": ["Our DFT code calculated the vibrations at Γ from displacements in r²SCAN+rVV10, for the relaxed crystal."], "in_general": "The harmonic frequencies at the zone centre of the primitive cell are calculated in the ground state's own method and magnetic order, for a metal or an insulator. They leave out the longitudinal shift, anharmonicity and the rest of the zone, so they can't show that a crystal is stable. Against 15 or more crystals' measurements, r²SCAN's and HSE06's highest frequency was typically 2 or 3% off, more if soft. Our DFT code gives the force constants, or VASP the forces on displaced atoms, from which our own scripts take them. The scripts impose the crystal's symmetry and the acoustic sum rule, and find the modes."}, "notes": ["Our DFT code calculated the vibrations at Γ from displacements in r²SCAN+rVV10, for the relaxed crystal."], "structure": {"cell": {"a": 3.729, "c": 5.271}, "sites": [["Pt", "1a", 0, 0, 0], ["Se", "2d", "1/3", "2/3", 0.2464]], "relaxed_in": "r²SCAN+rVV10", "starting_structure": "a measured one from the Crystallography Open Database"}, "values": {"lowest_optical_vibration_at_Γ_in_cm⁻¹": 177, "highest_vibration_at_Γ_without_the_longitudinal_shift_in_cm⁻¹": 228}, "notes_on_the_results": {"notes": ["Optical vibrations at Γ in cm⁻¹, each with the element that has the largest share of its kinetic energy: 177 (×2, 100% Se), 207 (100% Se), 214 (×2, 55% Se), 228 (55% Se).", "Each element's frequency in cm⁻¹, if one of its atoms moved in every primitive cell, all in step, with the other atoms held, as a root mean square over sites and directions: Pt 146 and Se 175. That leaves out the forces between an atom and its own copies, the nearest 3.7 Å away, so an atom that moved alone could be far faster. The root mean square of all the frequencies at Γ, with the three acoustic ones as zero, is 166 cm⁻¹."]}, "run_times": {"this_calculation": ["Our DFT code, r²SCAN+rVV10 finite-difference Γ-point phonons with their ground state (3 atoms, 3,900 k-points): 30 s on 16 vCPUs (AMD EPYC)."]}}